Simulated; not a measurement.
{"formula": "TiNF", "space_group": "Pmmn", "property": "lattice thermal conductivity", "of": {"temperature_K": 300}, "method": {"name": "the phonons' Boltzmann equation with three-phonon, four-phonon and isotope scattering, and wave-like tunnelling between branches, on forces from r²SCAN+rVV10", "program": "The DFT code, phono3py 4.13 and FourPhonon 1.3, with our own scripts for the force constants", "known_error": "In our test of r²SCAN+rVV10 near 300 K on 14 crystals of layers or chains, and none of molecules, it was typically a factor of 1.4 from the measured value, and mostly too high."}, "notes": ["The conductivity is a mean over directions, for the perfect lattice as it is at 0 K, whether or not that survives to this temperature.", "The force constants were fitted to the forces in 156 randomly displaced supercells, with Born charges found by perturbation theory with r²SCAN.", "Across weak bonds the value is the least sure: in three layered crystals, other random supercells moved it by 11 to 24%, and the ratio of the best direction to the worst by up to 37%.", "The strongest bonds set the cubic forces' share, which says little of a loosely held atom.", "The carriers' medians are weighted by the heat that each mode carries, and that of the free path needn't be the product of the other two. These medians follow whichever modes still carry the heat, so more scattering can raise them.", "The carriers' speed along a direction is only its part that way, and the figures that name no direction are of the mean.", "Branches are counted from the lowest at each wavevector.", "The phonons' mesh has 1,989 wavevectors, and a listed mode's share of the heat is that of all its equivalent wavevectors together. The modes nearest Γ also stand for the longer waves that the mesh misses, so their shares, and those of the lowest frequencies, depend on the mesh.", "Tunnelling between branches is in the conductivity, and is left out of the shares of the heat and of the medians.", "The crystal is taken as perfectly ordered, and any mixing of its elements on one kind of site, as in a solid solution, would usually lower the conductivity, and greatly if their masses differ widely.", "Wavevectors q are in the reciprocal axes of the conventional cell."], "caution": "The crystal's structure or ground state is in some doubt; see the notes after the results.", "structure": {"origin_choice": 2, "cell": {"a": 3.049, "b": 3.927, "c": 5.692}, "sites": [["Ti", "2a", 0.25, 0.25, 0.1435], ["N", "2b", 0.25, 0.75, 0.082], ["F", "2b", 0.25, 0.75, 0.6233]], "relaxed_in": "r²SCAN+rVV10", "starting_structure": "a calculated one from the Alexandria database"}, "values": {"conductivity_W_per_m_K": 10, "conductivity_by_axis_W_per_m_K": {"a": 18, "b": 11, "c": 2.7}, "isotopically_pure_conductivity_W_per_m_K": 11, "conductivity_in_100_nm_grains_W_per_m_K": 7.5, "conductivity_by_axis_within_one_100_nm_grain_W_per_m_K": {"a": 13, "b": 8.5, "c": 1.5}, "frequency_below_which_heat_is_carried_in_100_nm_grains_cm-1": {"50%": 112, "90%": 380}, "percent_of_heat_by_the_lowest_three_branches_in_100_nm_grains": 71, "lattice_thermal_diffusivity_mm2_per_s": 3.8, "isochoric_heat_capacity_MJ_per_m3_K": 2.74, "heat_carriers": {"median_free_path_nm": 29, "median_speed_km_per_s": 4.3, "median_lifetime_ps": 6.3, "percent_of_heat_capacity_that_carries_half_the_heat": 1.6}, "heat_carriers_along_the_best_direction": {"median_speed_km_per_s": 4.4, "median_lifetime_ps": 5.3, "percent_of_heat_capacity_that_carries_half_the_heat": 0.88}, "heat_carriers_along_the_worst_direction": {"median_speed_km_per_s": 2.6, "median_lifetime_ps": 23, "percent_of_heat_capacity_that_carries_half_the_heat": 0.06}, "frequency_below_which_heat_is_carried_cm-1": {"50%": 90, "90%": 305}, "percent_of_heat_by_frequency_cm-1": {"0 to 50": 16, "50 to 100": 39, "100 to 150": 20, "150 to 200": 8, "200 to 250": 4, "250 to 300": 3, "300 to 350": 2, "350 to 400": 2, "400 to 450": 2, "over 450": 5}, "percent_of_heat_by_branch": {"1": 27, "2": 23, "3": 29, "4": 4, "5": 2, "6": 2, "7 to 18": 14}, "modes_that_carry_the_most_heat": [{"branch": 3, "at": "q = (1/17, 0, 1/9)", "equivalent_wavevectors": 4, "frequency_cm-1": 66, "speed_km_per_s": 9.3, "lifetime_ps": 16, "percent_of_heat": 2.7}, {"branch": 3, "at": "q = (1/17, 0, 0)", "equivalent_wavevectors": 2, "frequency_cm-1": 63, "speed_km_per_s": 9.7, "lifetime_ps": 21, "percent_of_heat": 2.1}, {"branch": 3, "at": "q = (1/17, 1/13, 1/9)", "equivalent_wavevectors": 8, "frequency_cm-1": 86, "speed_km_per_s": 8.5, "lifetime_ps": 8.2, "percent_of_heat": 2.0}, {"branch": 2, "at": "q = (1/17, 0, 1/9)", "equivalent_wavevectors": 4, "frequency_cm-1": 38, "speed_km_per_s": 5.1, "lifetime_ps": 39, "percent_of_heat": 2.0}, {"branch": 2, "at": "q = (1/17, 0, 0)", "equivalent_wavevectors": 2, "frequency_cm-1": 35, "speed_km_per_s": 5.4, "lifetime_ps": 55, "percent_of_heat": 1.8}, {"branch": 3, "at": "q = (0, 0, 1/9)", "equivalent_wavevectors": 2, "frequency_cm-1": 26, "speed_km_per_s": 3.8, "lifetime_ps": 100, "percent_of_heat": 1.7}, {"branch": 3, "at": "q = (0, 1/13, 1/9)", "equivalent_wavevectors": 4, "frequency_cm-1": 60, "speed_km_per_s": 8.0, "lifetime_ps": 12, "percent_of_heat": 1.5}, {"branch": 3, "at": "q = (1/17, 1/13, 0)", "equivalent_wavevectors": 4, "frequency_cm-1": 84, "speed_km_per_s": 8.7, "lifetime_ps": 9.5, "percent_of_heat": 1.4}], "heat_capacity_weighted_anharmonic_linewidth_percent_of_frequency": 3.7, "cubic_forces_at_classical_thermal_displacements_percent_of_harmonic": 14, "four_phonon_percent_of_heat_carrying_phonons_scattering": 9, "tunnelling_percent_of_conductivity": 4}, "ground_state": {"method": "r²SCAN+rVV10", "program": "dft", "energy_above_hull_meV_per_atom": 60, "magnetic_order": "none"}, "notes_on_the_results": {"notes": ["The conductivity would be 12% higher without four-phonon scattering, and 1% lower in the relaxation-time approximation.", "Our own correction for the longest sound waves, which phono3py's mesh samples poorly, gives 9% of the conductivity.", "The grains' walls are taken to scatter every phonon. The conductivity in grains includes 0.41 W/(m K) of tunnelling, which was calculated again with the walls' scattering added to the modes' widths. The values by axis within one grain include tunnelling.", "Tunnelling isn't calculated again for the mean values without four-phonon scattering and with one isotope of each element, but is held at 0.41 W/(m K).", "By the fitted force constants, the lowest optical mode at Γ is 135 cm⁻¹, moving the atoms mostly along a, with 41% of its kinetic energy on Ti, 30% on F and 29% on N; and the lowest mode of the waves that double the cell, at q = (0, 0, 1/2), is 45 cm⁻¹, moving the atoms mostly along b, with 71% of its kinetic energy on Ti, 19% on N and 11% on F. A mode can be low because its atoms are heavy, so these shares needn't show which atom is held most loosely.", "A separate calculation of its harmonic spectrum, by frozen waves, found no imaginary mode at its own wavevectors.", "The remaining notes are on the crystal's structure and ground state.", "Another structure of this formula, one built by analogy with a form of ZrNF, in space group P4/nmm, lies 22 meV per atom below the crystal.", "At its size, the gap in r²SCAN+rVV10 is typically 20 to 40% too narrow, by our tests, and can be under half the real one."]}, "run_times": {"this_property": ["Drawing of randomly displaced supercells: 2 s on 4 vCPUs (AMD EPYC).", "r²SCAN+rVV10 single point, 54 runs: from 6 s (18 atoms, 80 k-points) to 12 s (30 atoms, 3×3×3 k-mesh) on 16 vCPUs, summing to 7.4 min.", "r²SCAN+rVV10 single point, 106 runs: from 9 s (18 atoms, 36 k-points) to 20 s (30 atoms, 18 k-points) on 4 vCPUs, summing to 23 min.", "r²SCAN DFPT permittivity and Born charges with their ground state (6 atoms, 320 k-points, 1,989-point k-mesh for the density and further k-points of its own for the field's response): 21 s on 16 vCPUs (AMD EPYC).", "phono3py and FourPhonon, phonon Boltzmann transport with three-phonon scattering and randomly sampled four-phonon processes, after a fit of force constants to given forces (6 atoms, 1,989 three-phonon q-points): 3.5 min on 16 vCPUs (Intel Xeon).", "Together these used 4.5 vCPU-hours."]}}